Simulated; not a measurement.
{"formula": "TiFeRhGa", "space_group": "F-43m", "property": "lattice thermal conductivity", "of": {"temperature_K": 300}, "method": {"name": "the phonons' Boltzmann equation with three-phonon, four-phonon and isotope scattering but none by electrons or spins, and wave-like tunnelling between branches, on forces from r²SCAN", "program": "The DFT code, phono3py 4.13 and FourPhonon 1.3, with our own scripts for the force constants", "known_error": "In our test of r²SCAN near 300 K on 44 crystals that are bonded in three dimensions, it lay typically 13% above single crystals' measured values and 50% above polycrystals', and one in ten was off by a factor of 2. None of those was a metal or a magnet, or held hydrogen."}, "notes": ["The conductivity is a mean over directions, for the perfect lattice as it is at 0 K, whether or not that survives to this temperature.", "The force constants were fitted to the forces in 62 randomly displaced supercells, without the long-range forces of Born charges, which need a gap.", "In r²SCAN the crystal has no gap, or one of under 0.1 eV. Heat that electrons carry, which is most of a good metal's, is left out, and so is their scattering of phonons. In our test, InAs, InSb and black phosphorus, whose calculated gaps are under 0.1 eV, came within 13% of their measured conductivities. Cu, TiC and θ-TaN came within 15% of the lattice's part in published calculations that have that scattering, but W was 4 times as high. Al was about 2 to 3.5 times as high as published even without it. TiN, HfN, TaC and NbC, which were checked for their high values, were 4 to 9 times as high as published lattice parts.", "The strongest bonds set the cubic forces' share, which says little of a loosely held atom.", "The carriers' medians are weighted by the heat that each mode carries, and that of the free path needn't be the product of the other two. These medians follow whichever modes still carry the heat, so more scattering can raise them.", "Branches are counted from the lowest at each wavevector.", "The phonons' mesh has 3,375 wavevectors, and a listed mode's share of the heat is that of all its equivalent wavevectors together. The modes nearest Γ also stand for the longer waves that the mesh misses, so their shares, and those of the lowest frequencies, depend on the mesh.", "Tunnelling between branches is in the conductivity, and is left out of the shares of the heat and of the medians.", "The grains' walls are taken to scatter every phonon.", "The crystal is taken as perfectly ordered, and any mixing of its elements on one kind of site, as in a solid solution, would usually lower the conductivity, and greatly if their masses differ widely.", "The heat capacity and the diffusivity too are the vibrations' alone.", "The supercells' electrons are smeared by 0.2 eV, which weakens any anomaly that comes from the Fermi surface.", "Wavevectors q are in the reciprocal axes of the conventional cell.", "The remaining notes are on the crystal's structure and ground state.", "r²SCAN puts the magnetic metals Cr, Fe and Co too low in energy beside many of their compounds, so one that has been made can seem unstable, most of all where that element is among its competing phases.", "r²SCAN can give a metal moments that are too large, or that the real one lacks, and can choose the wrong order."], "caution": "Some of these results are doubtful; see the notes after them.", "values": {"conductivity_W_per_m_K": 20, "isotopically_pure_conductivity_W_per_m_K": 22, "conductivity_in_100_nm_grains_W_per_m_K": 14, "frequency_below_which_heat_is_carried_in_100_nm_grains_cm-1": {"50%": 130, "90%": 227}, "percent_of_heat_by_the_lowest_three_branches_in_100_nm_grains": 63, "lattice_thermal_diffusivity_mm2_per_s": 7.1, "isochoric_heat_capacity_MJ_per_m3_K": 2.89, "heat_carriers": {"median_free_path_nm": 30, "median_speed_km_per_s": 2.8, "median_lifetime_ps": 13, "percent_of_heat_capacity_that_carries_half_the_heat": 4.0}, "frequency_below_which_heat_is_carried_cm-1": {"50%": 114, "90%": 219}, "percent_of_heat_by_frequency_cm-1": {"0 to 25": 4, "25 to 50": 11, "50 to 75": 11, "75 to 100": 13, "100 to 125": 16, "125 to 150": 10, "150 to 175": 5, "175 to 200": 10, "200 to 225": 11, "225 to 250": 5, "over 250": 3}, "percent_of_heat_by_branch": {"1": 23, "2": 20, "3": 27, "4": 4, "5": 8, "6": 6, "7 to 12": 12}, "modes_that_carry_the_most_heat": [{"branch": 3, "at": "q = (1/15, 1/15, 1/15)", "equivalent_wavevectors": 8, "frequency_cm-1": 41, "speed_km_per_s": 6.2, "lifetime_ps": 50, "percent_of_heat": 3.1}, {"branch": 3, "at": "q = (1/5, 1/15, 1/15)", "equivalent_wavevectors": 24, "frequency_cm-1": 75, "speed_km_per_s": 5.8, "lifetime_ps": 20, "percent_of_heat": 2.4}, {"branch": 1, "at": "q = (1/15, 1/15, 1/15)", "equivalent_wavevectors": 8, "frequency_cm-1": 22, "speed_km_per_s": 3.4, "lifetime_ps": 120, "percent_of_heat": 2.2}, {"branch": 2, "at": "q = (1/15, 1/15, 1/15)", "equivalent_wavevectors": 8, "frequency_cm-1": 22, "speed_km_per_s": 3.4, "lifetime_ps": 120, "percent_of_heat": 2.2}, {"branch": 3, "at": "q = (2/15, 0, 0)", "equivalent_wavevectors": 6, "frequency_cm-1": 45, "speed_km_per_s": 5.9, "lifetime_ps": 52, "percent_of_heat": 2.0}, {"branch": 3, "at": "q = (1/3, 1/5, 1/15)", "equivalent_wavevectors": 48, "frequency_cm-1": 128, "speed_km_per_s": 4.8, "lifetime_ps": 13, "percent_of_heat": 1.7}, {"branch": 3, "at": "q = (2/15, 2/15, 0)", "equivalent_wavevectors": 12, "frequency_cm-1": 65, "speed_km_per_s": 6.0, "lifetime_ps": 25, "percent_of_heat": 1.7}, {"branch": 3, "at": "q = (4/15, 2/15, 2/15)", "equivalent_wavevectors": 24, "frequency_cm-1": 109, "speed_km_per_s": 5.2, "lifetime_ps": 17, "percent_of_heat": 1.5}], "heat_capacity_weighted_anharmonic_linewidth_percent_of_frequency": 0.32, "cubic_forces_at_classical_thermal_displacements_percent_of_harmonic": 12, "four_phonon_percent_of_heat_carrying_phonons_scattering": 8, "tunnelling_percent_of_conductivity": 1}, "structure": {"cell": {"a": 5.943}, "sites": [["Ti", "4a", 0, 0, 0], ["Fe", "4c", 0.25, 0.25, 0.25], ["Rh", "4d", 0.75, 0.75, 0.75], ["Ga", "4b", 0.5, 0.5, 0.5]], "relaxed_in": "r²SCAN", "starting_structure": "a calculated one from the Open Quantum Materials Database"}, "ground_state": {"method": "r²SCAN", "program": "dft", "energy_above_hull_meV_per_atom": 26, "magnetic_order": "antiferromagnetic"}, "notes_on_the_results": {"notes": ["The forces are those of the antiferromagnetic state that was calculated, at 0 K. Its spins then have less symmetry than the crystal, so the fit averages the force constants over their domains, and misses the harmonic forces by 1.2%. Heat that the spins carry is left out, and so is their scattering of phonons. That scattering would lower the lattice's part, above all where the spins are disordered.", "The conductivity would be 12% higher without four-phonon scattering, and 3% lower in the relaxation-time approximation.", "Our own correction for the longest sound waves, which phono3py's mesh samples poorly, gives 6% of the conductivity.", "By the fitted force constants, the lowest optical mode at Γ is 221 cm⁻¹, with 71% of its kinetic energy on Ga and 25% on Rh; and the lowest mode of the waves that double the cell, at L, is 129 cm⁻¹, moving the atoms mostly across the wavevector, with 59% of its kinetic energy on Rh, 30% on Ga and 10% on Ti. A mode can be low because its atoms are heavy, so these shares needn't show which atom is held most loosely.", "A separate calculation of its harmonic spectrum, by frozen waves, found no imaginary mode at its own wavevectors."]}, "run_times": {"this_property": ["Drawing of randomly displaced supercells: 1 s on 4 vCPUs (Intel Xeon).", "r²SCAN single point, 66 runs (spin-polarised): from 53 s (32 atoms, 36 k-points) to 3.5 min (40 atoms, 80 k-points) on 16 vCPUs (AMD EPYC), summing to 1.7 h.", "phono3py and FourPhonon, phonon Boltzmann transport with three-phonon scattering and randomly sampled four-phonon processes, after a fit of force constants to given forces (4 atoms, 3,375 three-phonon q-points): 1.7 min on 16 vCPUs (Intel Xeon).", "Together these used 28 vCPU-hours."]}}